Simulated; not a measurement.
{"formula": "Ba3CaMo2O9", "space_group": "C2", "property": "electric field gradients and quadrupole couplings", "method": {"name": "r²SCAN+U (U = 2.7 eV on Mo)", "program": "dft", "known_error": "In our tests on 74 crystals, none a known magnet or with a U, 83 quadrupole couplings lay typically 10% from the measured ones, but small ones can be far off, and in four salts with nearly degenerate d orbitals Fe's Mössbauer splittings were mostly 1.6 to 3 times too large."}, "notes": ["The gradients are for atoms at rest. Vzz is the tensor's principal value of largest size. A coupling is the size of eQVzz/h, for the isotope's tabulated quadrupole moment Q (Stone, IAEA, INDC(NDS)-0833, 2021). A site's number counts its element's sites in the structure's order.", "The gradients are those of the magnetic state, whose order, uneven filling of the orbitals or slight distortion can give a site a gradient or an asymmetry that the structure's symmetry forbids. Where it makes a site's atoms differ, the largest is given. An NQR line leaves out the hyperfine field of that order, which would split it.", "The remaining notes are on the crystal's structure and ground state.", "The gap in r²SCAN+U may be too narrow, but a U on Mo or W can also open a gap in a crystal that is really a metal.", "r²SCAN+U can choose the wrong magnetic order, or give one to a crystal that really has none.", "A U can give moments to a compound with one d electron that really has none, as it does the metal SrVO₃, and VO₂, whose ions really pair.", "With a U, an order of the d orbitals can distort a crystal far more than it really does."], "caution": "Some of these results are doubtful; see the notes after them.", "structure": {"cell": {"a": 10.27, "b": 5.846, "c": 7.241, "beta": 90.74}, "sites": [["Ba", "2a", 0, 0, 0], ["Ba", "4c", 0.1671, 0.4936, 0.3319], ["Ca", "2b", 0, 0.996, 0.5], ["Mo", "4c", 0.1653, 0.4944, 0.8327], ["O", "2a", 0, 0.5008, 0], ["O", "4c", 0.0874, 0.263, 0.6848], ["O", "4c", 0.0919, 0.7333, 0.6954], ["O", "4c", 0.1796, 0.9895, 0.3193], ["O", "4c", 0.2452, 0.2808, 0.0043]], "relaxed_in": "r²SCAN+U (U = 2.7 eV on Mo)", "starting_structure": "a calculated one from the Alexandria database"}, "values": {"sites": {"Ba1": {"Vzz_1e21_V_per_m2": 1.98, "asymmetry": 0.62, "isotope": "137Ba", "quadrupole_coupling_size_MHz": 11.3, "highest_NQR_line_MHz": 5.99}, "Ba2": {"Vzz_1e21_V_per_m2": -3.0, "asymmetry": 0.98, "isotope": "137Ba", "quadrupole_coupling_size_MHz": 17.1, "highest_NQR_line_MHz": 9.84}, "Ca": {"Vzz_1e21_V_per_m2": -1.05, "asymmetry": 0.96, "isotope": "43Ca", "quadrupole_coupling_size_MHz": 1.04, "highest_NQR_line_MHz": 0.2}, "Mo": {"Vzz_1e21_V_per_m2": 4.99, "asymmetry": 0.89, "isotope": "95Mo", "quadrupole_coupling_size_MHz": 2.65, "highest_NQR_line_MHz": 0.714}, "O1": {"Vzz_1e21_V_per_m2": 4.59, "asymmetry": 0.09, "Vzz_axis": "towards a neighbouring Mo", "isotope": "17O", "quadrupole_coupling_size_MHz": 2.84, "highest_NQR_line_MHz": 0.85}, "O2": {"Vzz_1e21_V_per_m2": -3.77, "asymmetry": 0.38, "Vzz_axis": "at 89° to its shortest bond (to Mo)", "isotope": "17O", "quadrupole_coupling_size_MHz": 2.34, "highest_NQR_line_MHz": 0.682}, "O3": {"Vzz_1e21_V_per_m2": -1.45, "asymmetry": 0.71, "Vzz_axis": "at 29° to its shortest bond (to Mo)", "isotope": "17O", "quadrupole_coupling_size_MHz": 0.899, "highest_NQR_line_MHz": 0.25}, "O4": {"Vzz_1e21_V_per_m2": -2.6, "asymmetry": 0.66, "Vzz_axis": "at 87° to its shortest bond (to Mo)", "isotope": "17O", "quadrupole_coupling_size_MHz": 1.61, "highest_NQR_line_MHz": 0.45}, "O5": {"Vzz_1e21_V_per_m2": 3.03, "asymmetry": 0.26, "Vzz_axis": "at 32° to its shortest bond (to Mo)", "isotope": "17O", "quadrupole_coupling_size_MHz": 1.87, "highest_NQR_line_MHz": 0.555}}}, "ground_state": {"method": "r²SCAN+U", "program": "dft", "energy_above_hull_meV_per_atom": 10, "magnetic_order": "antiferromagnetic"}, "notes_on_the_results": {"notes": ["By Löwdin's projections, O1's p orbital along the axis of Vzz holds 1.60 electrons, and the two across it 1.70 each on average; O2's p orbital along the axis of Vzz holds 1.71 electrons, and the two across it 1.61 each on average; O5's p orbital along the axis of Vzz holds 1.61 electrons, and the two across it 1.67 each on average. These counts move charge from anions to cations, so they compare only between sites with like neighbours, and to about 0.03 electron. In our tests an imbalance of under 0.2 electron followed the gradient poorly.", "Where the asymmetry is near 1, Vzz's sign and axis say little.", "The remaining notes are on the crystal's structure and ground state.", "The crystal's relaxation began in space group P-3m1 with 15 atoms in the primitive cell, and didn't keep that symmetry.", "The electrons with a U may settle in several states, and this is the lowest that a search found in this cell."]}, "run_times": {"this_property": ["r²SCAN+U single point with electric field gradients (30 atoms, 90 k-points, spin-polarised): 1.8 min on 16 vCPUs (AMD EPYC).", "r²SCAN+U single point (30 atoms, 90 k-points, spin-polarised): 2.2 min on 16 vCPUs (AMD EPYC).", "Together these used 64 vCPU-minutes."]}}